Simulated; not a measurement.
{"formula": "Na2CS3", "space_group": "C2/c", "property": "elastic stiffness", "method": {"name": "r²SCAN, from the stresses under strains of about 1% with the atoms relaxed, at 0 K", "program": "dft", "known_error": "In our tests of r²SCAN on semiconductors and insulators without moments, the bulk modulus was typically 6% from the measured one (167 crystals), and the shear modulus 4%, mostly too high (57)."}, "notes": ["The constants are the independent ones, in Voigt's notation, with x along a and y in the plane of a and b.", "The first three moduli are a polycrystal's, as Hill's means of Reuss's and Voigt's bounds, and they give the sound speeds and the Debye temperature. The hydrostatic bulk modulus is a single crystal's, in the limit of zero pressure. The minimum conductivity is Cahill's estimate of what vibrations alone would carry in the same solid fully disordered, at high temperature, and isn't the crystal's.", "An elastically stable crystal can still have unstable vibrations.", "The remaining notes are on the crystal's structure and ground state.", "The gap in r²SCAN is typically 20 to 30% too narrow, by our tests."], "caution": "Some of these results are doubtful; see the notes after them.", "structure": {"cell": {"a": 10.006, "b": 6.329, "c": 8.511, "beta": 107.14}, "sites": [["Na", "8f", 0.1293, 0.2013, 0.108], ["C", "4e", 0, 0.5886, 0.25], ["S", "4e", 0, 0.8607, 0.25], ["S", "8f", 0.132, 0.4512, 0.3873]], "relaxed_in": "r²SCAN", "starting_structure": "a calculated one from the Materials Project"}, "values": {"bulk_modulus_GPa": 17.8, "shear_modulus_GPa": 6.7, "young_modulus_GPa": 17.8, "poisson_ratio": 0.33, "elastically_stable": true, "elastic_constants_GPa": {"C11": 26.4, "C12": 11.9, "C13": 16.0, "C22": 35.2, "C23": 9.0, "C33": 27.3, "C44": 4.6, "C55": 11.9, "C66": 6.7, "C15": -4.5, "C25": -1.4, "C35": -1.6, "C46": 3.3}, "density_g_per_cm3": 1.99, "hydrostatic_bulk_modulus_GPa": 17.5, "bulk_modulus_bounds_GPa": [17.5, 18.1], "shear_modulus_bounds_GPa": [5.3, 8.1], "universal_anisotropy_index": 2.7, "bulk_over_shear_modulus": 2.66, "young_moduli_along_x_y_z_GPa": [14.7, 29.6, 17.4], "linear_compressibilities_along_x_y_z_per_TPa": [20.3, 17.0, 19.9], "longitudinal_sound_speed_km_per_s": 3.66, "transverse_sound_speed_km_per_s": 1.83, "mean_sound_speed_km_per_s": 2.06, "debye_temperature_K": 220, "minimum_lattice_thermal_conductivity_W_per_m_K": 0.53}, "ground_state": {"method": "r²SCAN", "program": "dft", "energy_above_hull_meV_per_atom": 98, "magnetic_order": "none"}, "notes_on_the_results": {"notes": ["The crystal is so anisotropic that its polycrystal's shear modulus, and what follows from that, is only a rough guide."]}, "run_times": {"this_property": ["r²SCAN relaxation in a fixed cell for the elastic constants, 9 runs (12 atoms, 75 k-points): from 6 s (2 steps) to 16 s (6 steps) on 16 vCPUs (AMD EPYC), summing to 1.7 min."]}}